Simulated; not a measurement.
{"formula": "NaUCl4", "space_group": "C2/m", "property": "refractive index and optical absorption", "method": {"name": "r²SCAN+rVV10 by independent particles, moved to HSE06's gap, without excitons, local fields, phonons or spin–orbit coupling", "program": "dft", "known_error": "We have no test on magnets, and in our tests on 54 other crystals with direct gaps over 1.2 eV, it missed the refractive index measured below the gap by 3% on average."}, "notes": ["Spin–orbit coupling, which is left out, splits a partly filled f shell, and may change the gap and this spectrum markedly.", "The onsets share the error of HSE06's gap. We have no test on such magnets, and in our tests on four magnetic dioxides of actinides HSE06 missed the measured gap by 0.3 eV on average.", "Coordinates of k are in the reciprocal axes of the conventional cell.", "The remaining notes are on the crystal's structure and ground state.", "A partly filled 5f shell has several states in r²SCAN, and a calculation can end in one that is up to 0.1 eV per atom above the lowest, with another gap and another ranking of the magnetic orders. In our tests against measurement, r²SCAN bound uranium's fluorides and chlorides too strongly, by 0.06 to 0.24 eV per atom, and most at its highest valences.", "The ground state's moments on uranium are the spins alone, without the orbital moments that spin–orbit coupling brings. The real moments on uranium, and their order, may be quite different, or they may vanish.", "r²SCAN puts the filled 5f levels of uranium too high and the empty ones too low, so the real gap may be much wider than r²SCAN's, as it was by 1.5 to 2 eV in our tests of three dioxides.", "With spin–orbit coupling a gap in r²SCAN+rVV10 is usually too narrow, so it needn't be nearer the real one than the gap without.", "r²SCAN+rVV10 can choose the wrong magnetic order, or give one to a crystal that really has none."], "caution": "Some of these results are doubtful; see the notes after them.", "values": {"refractive_index_at_long_wavelengths": 1.77, "electronic_permittivity": 3.15, "refractive_index_at_589_nm": 1.92, "refractive_index_at_589_nm_by_polarisation": {"at 42° from a": 1.81, "at 30° from c": 1.82, "along b": 2.1}, "birefringence_at_long_wavelengths": 0.101, "birefringence_at_589_nm": 0.29, "abbe_number": null, "onset_of_direct_absorption_at_1_per_μm_eV": 2.22, "onset_above_band_gap_eV": 0.04, "onset_of_direct_absorption_at_10_per_μm_eV": 3.93, "direct_absorption_at_589_nm_per_μm": 0, "efficiency_of_an_ideal_solar_cell_0.5_μm_thick_by_direct_absorption_percent": 17.0}, "structure": {"cell": {"a": 11.156, "b": 4.277, "c": 7.257, "beta": 102.37}, "sites": [["Na", "2a", 0, 0, 0], ["U", "2d", 0, 0.5, 0.5], ["Cl", "4i", 0.1313, 0, 0.3881], ["Cl", "4i", 0.3796, 0, 0.1344]], "relaxed_in": "r²SCAN+rVV10", "starting_structure": "a calculated one from the Alexandria database"}, "ground_state": {"method": "r²SCAN+rVV10", "program": "dft", "energy_above_hull_meV_per_atom": 110, "magnetic_order": "ferromagnetic", "kind_of_order_is_decided_in_this_method": false}, "notes_on_the_results": {"notes": ["Every transition is moved up by 1.25 eV, which makes the least direct gap 2.22 eV, as in HSE06. The band gap in HSE06 is 2.18 eV, and without phonons nothing is absorbed between the two.", "The transition across r²SCAN+rVV10's least direct gap, at the zone-boundary point k = (1, 0, 0), is weak: its Kane energy 2|p|²/m is 0.18 eV, as a mean over polarisations. No transition at that point up to 3.0 eV higher has a mean Kane energy of 1 eV.", "Some polarisation reaches 1 per μm at 2.22 eV, and at 3.13 eV all of them do, a spread of 0.91 eV. The first polarisation lies along b and the last at 28° from c, 90° apart. In between, the strongest absorption falls back to 1.0 per μm, at 2.99 eV.", "Up to 9 eV, the mean ε₂, smoothed by 0.1 eV, has peaks of 0.78 at 2.4 eV, 0.74 at 3.4 eV, 0.71 at 3.9 eV and 3.4 at 8.0 eV.", "The mean index doesn't rise from 656 nm to 486, where it is 1.85 and 1.81, so it has no Abbe number.", "Sunlight (AM1.5G) offers 10.9 mA/cm² above the band gap of 2.18 eV, of which a film 500 nm thick on a mirror, with no reflection at its front, absorbs 9.8. With only the radiative loss of a perfect absorber with that gap, a film's efficiency would be 17.0%. That is as uncertain as the absorption near the edge.", "The shift exceeds the gap that it corrects, so the strength of the absorption near the edge is uncertain. Where that absorption is strong, the index is uncertain too, even at long wavelengths. In a magnet one shift for all transitions is crude, and those within an ion's own shell, which colour many such crystals, are missing. Local fields would lower the index and the absorption most for light polarised perpendicular to its layers. In our tests on four layered semiconductors, that index less the one within the layers was 0.2 to 0.6 too high, so a large birefringence may be half the real one, and a small one many times too small or of the wrong sign. With uranium, spin–orbit coupling could lower the edge by anything from almost nothing to about 1.2 eV, and no value from this spectrum is corrected for that. If p, d or f levels of uranium form a band edge, spin–orbit coupling mixes them, which can brighten a weak or forbidden transition, though not one that parity forbids, and can shrink the spread between polarisations. r²SCAN+rVV10 misplaces the f levels of uranium, so the transitions from or to them are unreliable.", "The remaining notes are on the crystal's structure and ground state.", "The magnetic order is undecided, since the lowest states are too close to rank with confidence."]}, "run_times": {"this_property": ["HSE06 single point with band energies, 2 runs (6 atoms, 50 k-points, bands at 6 k-points, spin-polarised): 86 s to 2.4 min each on 16 vCPUs (AMD EPYC).", "PBEsol+U single point, 2 runs (6 atoms, 16 k-points, spin-polarised): 7 to 43 s each on 4 vCPUs (Intel Xeon).", "PBEsol+U search for the lowest filling of the orbitals (6 atoms, 16 k-points, spin-polarised, light settings): 20 s on 4 vCPUs (Intel Xeon).", "r²SCAN+rVV10 single point with independent-particle optics, 2 runs (6 atoms, 240 k-points, spin-polarised): 30 s (1 k-point for the optics, 22 empty bands) and 64 s (43 empty bands, k·p interpolation between the k-points) on 16 vCPUs (AMD EPYC).", "Together these used 91 vCPU-minutes."]}}